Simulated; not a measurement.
{"formula": "Zn2SiO4", "space_group": "I-42d", "property": "point defect", "of": {"defect": "N on O's site"}, "method": {"name": "HSE06 supercell at one k-point, with the atoms held where r²SCAN left them after a search in PBEsol, and corrected for its size", "program": "VASP 6.6.1, with our DFT code for the band gap and the permittivities, and pydefect 0.10.1 for the correction", "known_error": "Only two deep acceptors' levels were checked, which were 0.06 and 0.13 eV deeper than measured."}, "notes": ["Charges from +1 to −1 were calculated, in a supercell of 56 atoms whose images lie 9.5 Å apart. There, at one mean-value k-point, away from Γ, VASP relaxed eight defect structures with PBEsol, and then, with r²SCAN, the best at each charge that the defect held. A relaxation stops, often at its first step in the second functional, once it is predicted to gain under 4 meV more in the first or 8 meV in the second, and that gain is counted. One that runs out of steps may have up to 50 meV left. The size correction (after Kumagai and Oba) uses a static permittivity of 8.8 to 9.0 by axis.", "Each charge's spin was chosen in PBEsol, at a k-point that splits degenerate levels, so a higher one may be the true one. Only the nearest neighbours are listed, so longer bonds may be left out.", "The remaining notes are on the crystal's structure and ground state.", "The measured crystal that matches it was made under high pressure, and may be only metastable at normal pressure.", "A real form can lie above another if it is made at high pressure or temperature. DFT can also misrank two forms, as r²SCAN puts rutile above anatase, and hcp Co above bcc.", "The gap in r²SCAN is typically 20 to 30% too narrow, by our tests."], "caution": "Some of these results are doubtful; see the notes after them.", "structure": {"cell": {"a": 7.013, "c": 6.441}, "sites": [["Zn", "8d", 0.3438, 0.25, 0.125], ["Si", "4a", 0, 0, 0], ["O", "16e", 0.0151, 0.693, 0.3921]], "relaxed_in": "r²SCAN", "starting_structure": "a measured one from the Crystallography Open Database"}, "values": {"host_band_gap_eV": 4.74, "stable_charges": [1, 0, -1], "transition_levels": [{"charges": "+1/0", "above_valence_band_eV": 0.57, "below_conduction_band_eV": 4.17}, {"charges": "0/-1", "above_valence_band_eV": 2.98, "below_conduction_band_eV": 1.76}]}, "ground_state": {"method": "r²SCAN", "program": "our DFT code", "energy_above_hull_meV_per_atom": 16, "magnetic_order": "none"}, "notes_on_the_results": {"notes": ["VASP then ran HSE06 on three of the defect's structures and on the perfect cell, with the atoms held. Those are the states that were stable in r²SCAN or might become so, and the hybrid hasn't tested any other charge. The valence-band top is the perfect cell's highest level, moved by r²SCAN's step from its k-point to the true top, and the gap of 4.7 eV is HSE06's by our DFT code.", "As the Fermi level rises through the gap, the defect's charge goes from +1 to 0, then −1. (+1/0) lies 0.57 eV above the valence-band top and 4.17 eV below the conduction-band bottom. (0/−1) lies 2.98 eV above the valence-band top and 1.76 eV below the conduction-band bottom.", "Counting from the valence-band top, the study from r²SCAN's energies, in the same gap, has (+1/0) at 0.99 eV; (0/−1) at 3.06 eV.", "At a charge of −1, it has 1 Si at 1.65 Å and 2 Zn at 1.88 Å, where O had 1 Si at 1.64 Å and 2 Zn at 1.96 Å. At a charge of 0, with one unpaired electron and 81% of the atoms' spin on one N, it has 1 Si at 1.73 Å and 2 Zn at 1.92 Å, where O had 1 Si at 1.64 Å and 2 Zn at 1.96 Å. At a charge of +1, with two unpaired electrons and 61% of the atoms' spin on one N, it has 1 Si at 1.77 Å and 2 Zn at 1.98 Å, where O had 1 Si at 1.64 Å and 2 Zn at 1.96 Å.", "At a charge of +1, HSE06 leaves a force of 1.0 eV/Å, net of any in the perfect cell, on an atom, so that state might gain up to some tenths of an eV by relaxing.", "HSE06 often makes so wide a gap too narrow, by a few tenths of an eV or, in the widest, by over 2 eV, so levels may lie further from one edge or both than is given, and one just inside the true gap may be missed.", "The remaining notes are on the crystal's structure and ground state.", "The crystal lies 16 meV per atom above another structure of this formula, a measured one (COD 9007627) in space group R-3."]}, "run_times": {"this_property": ["Our DFT code, r²SCAN single point (14 atoms, 4×4×4 k-mesh): 8 s on 4 vCPUs (AMD EPYC).", "Our DFT code, HSE06 single point with band energies (14 atoms, 32 k-points, bands at 1 k-point): 18 s on 16 vCPUs (AMD EPYC).", "Our DFT code, r²SCAN single point with band energies (14 atoms, 5×5×5 k-mesh, bands at 4 k-points): 11 s on 4 vCPUs (AMD EPYC).", "Our DFT code, r²SCAN DFPT Γ-point phonons, permittivity and Born charges with their ground state (14 atoms, 4×4×4 k-mesh, further k-points of its own for the field's response): 22 s on 16 vCPUs (AMD EPYC).", "pydefect, finite-size charge corrections, 9 runs: 2 to 3 s each on 4 vCPUs (Intel Xeon), summing to 23 s.", "Its runs, timed or not, include those on the perfect crystal, and the semilocal search for the defect's structures."]}}